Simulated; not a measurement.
{"formula": "BaCa3Pt", "space_group": "Pm-3m", "property": "relaxed structure and formation energy", "method": {"name": "r²SCAN", "program": "our DFT code", "known_error": "On alloys and other crystals with few anions or none in our tests, it missed measured formation enthalpies by 0.05 eV per atom and volumes by 1.5% on average. Its competing phases and elements may have used any of our builds. Put on one zero, their energies agreed within 0.13 meV per atom in nine of ten, but about one magnetic run in fifty ended in another state."}, "notes": ["A learned potential took the relaxation's first steps, and DFT finished it. No distortion of lower symmetry was looked for, except any that an order of spins or orbitals brings, so the crystal may be unstable against one.", "The values with spin–orbit coupling rest on a further run, with no atom moved and the spins started along c. All the others leave it out. In our tests on six compounds, our DFT code and VASP differed by 0.01 eV per atom on average in the coupling's effect on the formation energy.", "The hull is built from a list of measured and predicted phases of these elements, in the same method. Most of those were relaxed by a learned potential and then loosely by DFT, which in a few left the potential's cell as it was.", "In our tests the cohesive energies of 22 transition metals missed by 0.4 eV per atom on average, and a compound carries its elements' errors in proportion.", "The states at the Fermi level are averaged over about 0.1 eV.", "The formation energy is relative to bcc Ba, fcc Ca and fcc Pt.", "r²SCAN can give a metal moments that are too large, or that the real one lacks, and can choose the wrong order."], "values": {"formation_energy_eV_per_atom": -0.485, "energy_above_hull_meV_per_atom": 32, "cohesive_energy_eV_per_atom": 3.28, "band_gap_eV": 0.0, "states_at_fermi_level_per_eV_per_atom": 0.62, "unenhanced_sommerfeld_coefficient_mJ_per_K2_per_mol_of_atoms": 1.46, "density_g_per_cm3": 3.93, "volume_Å3_per_atom": 38.23, "magnetic_order": "ferromagnetic", "kind_of_order_is_decided_in_this_method": true, "net_moment_μB_per_formula_unit": 0.51, "formation_energy_with_spin_orbit_eV_per_atom": -0.463, "band_gap_with_spin_orbit_eV": 0.0, "dimensions_of_bonding": 3, "is_polar": false, "nearest_neighbours_Å": {"Ca–Pt": 2.88, "Ba–Ca": 4.07}, "neighbours": {"Ba": "12 Ca at 4.07 Å [cuboctahedron]", "Ca": "2 Pt at 2.88 Å (180° apart), 4 Ba at 4.07 Å and 8 Ca at 4.07 Å", "Pt": "6 Ca at 2.88 Å [octahedron]"}, "lowest_mixture_of_other_formulas": [{"formula": "Ca5Pt2", "space_group": "C2/c", "share_of_atoms": 0.56, "formation_energy_eV_per_atom": -0.738, "structure_is_from": "the Materials Project"}, {"formula": "Ca5Pt", "space_group": "Pnma", "share_of_atoms": 0.24, "formation_energy_eV_per_atom": -0.432, "structure_is_by_analogy": true}, {"formula": "Ba", "share_of_atoms": 0.2}], "energy_above_that_mixture_meV_per_atom": 32}, "structure": {"cell": {"a": 5.76}, "sites": [["Ba", "1a", 0, 0, 0], ["Ca", "3c", 0, 0.5, 0.5], ["Pt", "1b", 0.5, 0.5, 0.5]], "relaxed_in": "r²SCAN", "before_relaxation": {"source": "a calculated one from the Alexandria database", "space_group": "Pm-3m", "cell": {"a": 5.767}, "sites": [["Ba", "1a", 0, 0, 0], ["Ca", "3c", 0, 0.5, 0.5], ["Pt", "1b", 0.5, 0.5, 0.5]]}}, "notes_on_the_results": {"notes": ["Another structure of this formula, one from Alexandria in space group I4mm, lies 1 meV per atom below the crystal, which counts as a tie, and its volume is about 4% larger.", "Its states at the Fermi level have no value with spin–orbit coupling, since the ground state and the further runs with it and without it don't all have the same net moment, which may or may not be the coupling's doing."]}, "run_times": {"relaxation_and_ground_state": ["The learned potential PET-MAD, first guess at the structure, which DFT may not use (5 atoms): 14 s on 4 vCPUs (AMD EPYC).", "Our DFT code, r²SCAN single point, 5 runs: from 5 s (5 atoms, 256 k-points, light settings) to 84 s (10 atoms, 128 k-points, spin-polarised, light settings) on 4 vCPUs (Intel Xeon), summing to 2.5 min.", "Our DFT code, r²SCAN relaxation, 2 runs (5 atoms, 4 steps): 11 s (500 k-points) and 19 s (256 k-points, spin-polarised) on 4 vCPUs (Intel Xeon).", "Our DFT code, r²SCAN relaxation (5 atoms, 500 k-points, spin-polarised, 4 steps): 11 s on 16 vCPUs (Intel Xeon).", "Our DFT code, r²SCAN single point with band energies (5 atoms, 500 k-points, bands at 55 k-points, spin-polarised): 44 s on 4 vCPUs (Intel Xeon).", "Our DFT code, r²SCAN single point with density of states (5 atoms, 5×5×5 k-mesh, 10×10×10 k-mesh for the density of states, spin-polarised): 22 s on 4 vCPUs (Intel Xeon).", "Our DFT code, r²SCAN+SOC single point with density of states (5 atoms, 5×5×5 k-mesh, 10×10×10 k-mesh for the density of states): 12 s on 16 vCPUs (AMD EPYC).", "Together these used 24 vCPU-minutes."]}}